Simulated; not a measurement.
{"formula": "SrClF", "space_group": "P4/nmm", "property": "electric field gradients and quadrupole couplings", "method": {"name": "r²SCAN", "program": "dft", "known_error": "In our tests on 74 crystals, 83 quadrupole couplings of various elements lay typically 10% from the measured ones, and within 25% four times in five, though small ones can be far off."}, "notes": ["The gradients are for atoms at rest. Vzz is the tensor's principal value of largest size. A coupling is the size of eQVzz/h, for the isotope's tabulated quadrupole moment Q (Stone, IAEA, INDC(NDS)-0833, 2021).", "The remaining notes are on the crystal's structure and ground state.", "The gap of a halide in r²SCAN is typically 25 to 35% too narrow, by our tests."], "structure": {"origin_choice": 2, "cell": {"a": 4.124, "c": 6.98}, "sites": [["Sr", "2c", 0.25, 0.25, 0.2002], ["Cl", "2c", 0.25, 0.25, 0.6453], ["F", "2a", 0.75, 0.25, 0]], "relaxed_in": "r²SCAN", "starting_structure": "a measured one from the Crystallography Open Database"}, "values": {"sites": {"Sr": {"Vzz_1e21_V_per_m2": 0.76, "asymmetry": 0.0, "isotope": "87Sr", "quadrupole_coupling_size_MHz": 5.62, "highest_NQR_line_MHz": 0.937}, "Cl": {"Vzz_1e21_V_per_m2": -1.55, "asymmetry": 0.0, "Vzz_axis": "along c (towards a neighbouring Sr)", "isotope": "35Cl", "quadrupole_coupling_size_MHz": 3.07, "highest_NQR_line_MHz": 1.54}, "F": {"Vzz_1e21_V_per_m2": 0.3, "asymmetry": 0.0}}}, "ground_state": {"method": "r²SCAN", "program": "dft", "energy_above_hull_meV_per_atom": 0, "magnetic_order": "none"}, "notes_on_the_results": {"notes": ["By Löwdin's projections, Cl's p orbital along the axis of Vzz holds 1.83 electrons, and the two across it 1.82 each on average. These counts move charge from anions to cations, so they compare only between sites with like neighbours, and to about 0.03 electron. In our tests an imbalance of under 0.2 electron followed the gradient poorly."]}, "run_times": {"this_property": ["r²SCAN single point with electric field gradients (6 atoms, 384 k-points): 4 s on 4 vCPUs (AMD EPYC).", "r²SCAN single point (6 atoms, 384 k-points): 6 s on 4 vCPUs (AMD EPYC).", "Together these used 40 vCPU-seconds."]}}